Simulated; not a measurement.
{"formula": "V3MoRh2", "space_group": "Cmmm", "property": "orbital make-up of the electronic states", "method": {"name": "r²SCAN, with Löwdin's projections of the states", "program": "our DFT code", "known_error": "In our tests on 61 crystals, our DFT code and VASP agreed within 0.05 eV on a centre and 1 point on a share nine times in ten, but another choice of orbitals often changes a share by 10 to 60% of itself, and typically moves a centre by 0.1 eV, or by 0.3 for an early metal's d and 0.7 for a metal's p."}, "notes": ["Our DFT code projects the states on free atoms' orbitals, made orthogonal by Löwdin's method, and our own script averages over energy, so counts and shares are approximate.", "A shell's centre is the mean energy of the middle 80% of its filled states, over all its element's atoms, and its marks are the means around their 10% and 90% points. Its count includes its share of the bonds, so a formally empty shell has one too.", "Energies are from the Fermi level, and states are counted down to −12 eV, or −17 for V 3d and Mo 4d. A shell may have gaps between its marks, so its centre is a mean and needn't be a level. Weight in a distant band can pull a mark far out, and the centre too.", "Densities of states are of both spins, and are converged to about 5%, except beside narrow peaks and in dips. Those at the Fermi level are averaged over about 0.1 eV, so beside a steep edge they take in its tail.", "The rest of the states lies in shells that aren't named, such as most elements' outer s, or in no orbital, as between the atoms. Most metals' empty p shells aren't projected on, so their neighbours' counts and shares take in part of that weight.", "The remaining notes are on the crystal's structure and ground state.", "r²SCAN can give a metal moments that are too large, or that the real one lacks, and can choose the wrong order."], "values": {"filled_shells": {"V 3d": {"electrons_per_atom": 3.8, "centre_eV": -2.19, "lower_mark_eV": -4.5, "upper_mark_eV": -0.2}, "Mo 4d": {"electrons_per_atom": 5.4, "centre_eV": -2.55, "lower_mark_eV": -4.6, "upper_mark_eV": -1.0}, "Rh 4d": {"electrons_per_atom": 8.3, "centre_eV": -3.51, "lower_mark_eV": -4.9, "upper_mark_eV": -1.4}}, "states_at_the_fermi_level_per_eV_per_atom": 1.14, "mean_states_per_eV_per_atom_in_ranges_from_the_fermi_level": {"−1.5 to 0 eV": 0.88, "−0.3 to 0 eV": 1.16, "0 to 0.3 eV": 0.93, "0 to 1.5 eV": 1.3}, "shares_at_the_fermi_level_percent": {"V 3d": 69, "Rh 4d": 21, "Mo 4d": 4, "the rest": 7}, "states_at_the_fermi_level_per_eV_per_atom_of_its_element": {"V 3d": 1.58, "Mo 4d": 0.24, "Rh 4d": 0.7}}, "structure": {"cell": {"a": 4.286, "b": 12.869, "c": 6.072}, "sites": [["V", "4k", 0, 0, 0.2484], ["V", "8n", 0, 0.3316, 0.2437], ["Mo", "4i", 0, 0.1645, 0], ["Rh", "2b", 0.5, 0, 0], ["Rh", "2c", 0.5, 0, 0.5], ["Rh", "4j", 0, 0.1682, 0.5]], "relaxed_in": "r²SCAN", "starting_structure": "a calculated one from the Alexandria database"}, "ground_state": {"method": "r²SCAN", "program": "our DFT code", "energy_above_hull_meV_per_atom": 81, "magnetic_order": "ferromagnetic"}, "notes_on_the_results": {"notes": ["Within 1.5 eV of the Fermi level the density of states, per eV and atom and averaged over about 0.1 eV, is highest (1.60) at +0.85 eV. Within 1.5 eV of the Fermi level it is lowest (0.50) at −0.65 eV."]}, "run_times": {"this_property": ["Our DFT code, r²SCAN single point with density of states (12 atoms, 486 k-points, 2,816-point k-mesh for the density of states, spin-polarised): 4.8 min on 16 vCPUs (Intel Xeon)."]}}